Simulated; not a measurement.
{"material": "amorphous Sb₂₂Te₇₈", "family": "selector and phase-change alloys", "design": {"base": "Te", "second": "Sb", "second_percent": 22, "third": null, "third_percent": 0, "fourth": null, "fourth_percent": 0}, "nominal_atomic_percent": {"Sb": 22.0, "Te": 78.0}, "method": "One cell of this glass, which learned potentials quenched from the melt and DFT then relaxed. One cell's values scatter about the glass's. The melts were cooled under a load, which was chosen to bring six trial glasses near their measured densities. So fast a quench leaves more disorder than a real glass has, and the composition may really crystallise or unmix. VASP then calculated the cells in r²SCAN+rVV10 at one k-point, without spin. A cell counts as relaxed if no force is over 0.15 eV/Å. A learned potential proposes how the ions follow a strain or a field, and directions in which it slides are pinned. That can leave one cell's modulus a fifth too high. The moduli are Voigt's averages, an upper bound. Neighbours are counted within 0.4 Å of the sum of their covalent radii but not across four-membered rings, and their means are over the atoms. The mean bond length averages each kind of bond's median. The formation energy is from the elements' crystals and molecules, whose runs had their own cutoff and k-meshes, with no correction. The electrons' responses are plain r²SCAN's. The spectrum is of independent electrons on a finer mesh, with the empty bands raised by HSE06's shift. Tauc's line is fitted where α is 100,000 to 400,000 per cm. The index is at 1550 nm, from that spectrum alone. The index leaves out the defects' absorption, below the Tauc gap or under 0.25 eV in r²SCAN. A nearly gapless cell's index can be a fifth from the others'.", "check_against_measurements": {"summary": "Against measurements on chalcogenide films and glasses, this method's mean error, and its root-mean-square error in a change, were: density 3% low and 4% (32 cases, and 1 with no value); Young's modulus 14% low and 20% (32 cases); index 7% high and 11% (18 cases); dielectric constant κ 4% high and 24% (8 cases, and 2 with no value); Tauc gap 22% low and 29% (27 cases). Over amorphous materials of all sorts, they were 1% high and 2% for 50 bond lengths, and 1% high and 13% for 53 coordination numbers. Between like materials the Tauc gap did no better than predicting no change. There were too few cases to judge dielectric constant κ. No formation energy or thermal conductivity was compared.", "properties": {"density": {"bar": "met", "least_change_taken_as_resolved": "10%"}, "Young's modulus": {"bar": "missed, with an error in a change of 20%, against a bar of 13% and 44% for predicting no change", "least_change_taken_as_resolved": "22%"}, "refractive index": {"bar": "missed, with an error in a change of 11%, against a bar of 3.5% and 22% for predicting no change", "least_change_taken_as_resolved": "13%"}, "mean bond length": {"bar": "missed, with an error in a change of 2.7% among films, against a bar of 2% and 22% for predicting no change", "least_change_taken_as_resolved": "4%"}, "mean coordination number": {"bar": "missed, with an error in a change of 13% (15% among films), against a bar of 10% and 69% for predicting no change", "least_change_taken_as_resolved": "17%"}}, "failed": {"Tauc gap, between like materials": "an error in a change of 29%, against a bar of 9% and 24% for predicting no change"}}, "atoms_in_the_cell": {"Sb": 22, "Te": 78}, "density_g_per_cm3": 5.884, "youngs_modulus_gpa": 20.63, "mean_coordination": 2.52, "mean_bond_length_angstrom": 2.889, "formation_energy_ev_per_atom": 0.05, "bulk_modulus_gpa": 18.939, "shear_modulus_gpa": 7.823, "failures": [], "structure_from_the_learned_potential": {"cubic_cell_side_angstrom": 15.104, "positions_angstrom": {"Sb": [[12.41, 5.657, 7.025], [8.452, 7.927, 2.144], [12.814, 11.854, 0.212], [0.278, 0.045, 9.103], [5.494, 11.762, 9.788], [4.744, 10.759, 2.279], [7.929, 0.453, 2.724], [8.498, 5.054, 6.196], [3.025, 6.781, 7.74], [4.826, 2.266, 1.443], [11.617, 1.783, 7.865], [1.309, 7.657, 0.482], [3.519, 2.028, 10.562], [9.353, 3.965, 2.414], [11.577, 0.603, 4.015], [12.884, 0.941, 12.646], [7.549, 10.693, 14.083], [5.655, 7.955, 5.173], [12.334, 7.391, 14.201], [14.109, 9.945, 11.079], [2.052, 10.159, 5.388], [10.709, 12.341, 6.287]], "Te": [[13.865, 3.304, 6.364], [2.19, 2.387, 3.216], [0.939, 0.386, 4.794], [1.364, 3.163, 12.167], [0.375, 2.439, 1.11], [3.677, 4.926, 5.369], [11.458, 2.284, 0.967], [5.244, 1.767, 13.009], [12.825, 14.59, 6.397], [2.558, 4.827, 14.719], [14.017, 7.343, 9.76], [10.04, 0.102, 9.809], [4.067, 6.206, 12.754], [6.591, 5.687, 13.836], [4.4, 14.944, 7.044], [8.424, 13.483, 7.554], [10.731, 13.774, 14.788], [10.715, 6.032, 4.742], [5.755, 0.033, 9.404], [14.638, 12.402, 13.018], [7.702, 2.058, 8.837], [13.523, 8.08, 3.121], [9.635, 9.495, 5.989], [5.777, 5.996, 9.081], [9.505, 12.593, 12.52], [5.258, 9.071, 10.812], [13.653, 14.272, 1.41], [13.791, 2.204, 10.189], [13.016, 3.045, 3.651], [14.959, 7.698, 13.146], [11.574, 5.353, 12.319], [9.532, 1.721, 5.655], [1.845, 7.459, 10.273], [4.336, 14.497, 0.536], [11.307, 9.404, 12.254], [12.292, 9.185, 7.128], [4.139, 5.167, 1.895], [1.628, 10.999, 9.962], [13.954, 5.947, 1.408], [11.523, 10.594, 2.987], [6.705, 13.34, 1.367], [0.491, 7.54, 6.448], [3.567, 12.493, 4.302], [1.201, 5.837, 4.395], [7.016, 3.639, 11.953], [6.037, 12.845, 5.836], [8.287, 11.351, 9.559], [11.014, 7.469, 10.186], [5.321, 12.708, 12.48], [1.986, 1.986, 7.825], [13.061, 3.575, 14.114], [4.179, 9.566, 7.149], [7.389, 14.584, 12.557], [9.872, 9.842, 0.413], [13.43, 10.921, 5.134], [2.321, 14.578, 11.014], [2.5, 11.5, 0.349], [6.165, 8.433, 0.516], [0.257, 10.073, 1.774], [0.777, 11.881, 7.516], [9.843, 12.818, 3.647], [7.697, 2.323, 0.583], [9.549, 5.878, 0.396], [0.672, 13.356, 3.074], [7.899, 9.01, 11.754], [3.219, 9.261, 13.907], [1.596, 4.692, 9.326], [7.04, 5.495, 3.669], [10.441, 4.523, 8.769], [13.005, 13.508, 11.034], [7.194, 10.156, 4.201], [7.756, 7.588, 7.575], [1.33, 0.961, 14.021], [5.586, 3.633, 7.639], [3.421, 8.424, 3.222], [10.244, 1.75, 12.066], [5.7, 1.547, 4.001], [12.252, 11.324, 9.126]]}}, "structure_relaxed_by_dft": {"cubic_cell_side_angstrom": 15.276, "positions_angstrom": {"Sb": [[12.498, 5.66, 7.121], [8.595, 7.918, 1.958], [13.065, 12.278, 0.105], [0.318, 0.035, 9.28], [5.614, 11.768, 9.97], [4.923, 10.8, 2.223], [7.428, 14.958, 3.941], [8.547, 5.115, 6.276], [3.014, 6.852, 7.832], [5.524, 2.16, 1.411], [11.695, 1.795, 7.862], [1.15, 7.744, 0.436], [3.533, 2.13, 10.759], [9.542, 3.954, 2.488], [11.587, 0.693, 4.006], [13.026, 0.996, 12.654], [7.763, 10.9, 14.3], [5.686, 8.063, 5.067], [12.341, 7.025, 14.2], [14.197, 10.271, 10.947], [2.141, 10.311, 5.324], [10.773, 12.555, 6.199]], "Te": [[13.967, 3.379, 6.247], [2.289, 2.156, 3.112], [0.887, 0.383, 4.818], [1.379, 3.259, 12.374], [0.394, 2.646, 1.085], [4.0, 5.106, 5.43], [11.782, 2.416, 0.757], [5.424, 1.775, 13.166], [12.939, 14.841, 6.253], [2.479, 4.983, 14.993], [14.165, 7.664, 9.81], [10.128, 0.092, 9.792], [4.04, 6.403, 12.93], [6.589, 5.769, 14.02], [4.216, 15.203, 7.219], [8.472, 13.527, 7.637], [10.994, 14.174, 14.778], [10.802, 6.191, 4.915], [5.765, 0.099, 9.489], [14.998, 12.83, 13.298], [7.733, 2.057, 8.908], [13.655, 8.216, 3.502], [9.726, 9.722, 6.002], [5.859, 6.231, 9.245], [9.711, 12.722, 12.748], [5.349, 9.175, 11.123], [13.865, 14.533, 1.661], [13.921, 2.218, 10.165], [13.084, 3.164, 3.499], [14.993, 7.705, 13.312], [11.688, 5.338, 12.034], [9.567, 1.856, 5.67], [1.812, 7.595, 10.37], [4.449, 14.816, 0.731], [11.183, 9.223, 12.625], [12.272, 9.289, 7.157], [3.927, 4.961, 2.089], [1.461, 11.229, 9.943], [14.407, 6.002, 2.07], [11.851, 10.682, 3.011], [6.71, 13.419, 1.541], [0.556, 7.536, 6.295], [3.625, 12.657, 4.171], [1.321, 5.48, 4.582], [7.031, 3.771, 12.105], [5.951, 13.055, 5.871], [8.407, 11.382, 9.682], [11.155, 7.672, 10.272], [5.538, 12.806, 12.667], [2.039, 1.994, 7.983], [13.252, 3.82, 14.131], [4.282, 9.67, 7.06], [7.509, 14.766, 12.751], [10.131, 9.948, 0.384], [13.594, 11.16, 5.183], [2.356, 14.865, 11.261], [2.311, 11.579, 0.271], [6.259, 8.547, 0.444], [0.224, 10.266, 1.702], [1.063, 12.246, 7.448], [10.136, 13.107, 3.459], [8.316, 1.498, 1.382], [9.454, 5.686, 0.229], [0.38, 13.287, 3.395], [8.064, 9.138, 11.987], [3.143, 9.209, 14.059], [1.585, 4.882, 9.466], [7.262, 5.411, 3.63], [10.522, 4.469, 8.772], [13.28, 13.711, 11.247], [7.282, 10.266, 3.969], [7.778, 7.714, 7.567], [1.329, 1.093, 14.207], [5.728, 3.834, 7.818], [3.449, 8.483, 3.197], [10.361, 1.721, 12.055], [5.345, 1.609, 4.205], [12.411, 11.467, 9.049]]}}, "run_times": ["melt and quench on a learned NEP in LAMMPS, and an anneal on PET-MAD-S 1.6, 6 runs (100 atoms): 604 to 1,036 s each on 4 vCPUs (Intel Xeon).", "r²SCAN+rVV10 relaxation in VASP, 6 runs (100 atoms): 1,411 to 2,833 s each on 16 vCPUs (AMD EPYC, Intel Xeon).", "a step, with no result, 4 runs: 147 to 237 s each on 16 vCPUs (AMD EPYC, Intel Xeon).", "r²SCAN+rVV10 elastic constants in VASP, 6 runs (100 atoms): 1,376 to 2,138 s each on 16 vCPUs (AMD EPYC, Intel Xeon).", "HSE06 levels in VASP, 4 runs (100 atoms): 206 to 456 s each on 16 vCPUs (AMD EPYC).", "r²SCAN optical spectrum in VASP, 4 runs (100 atoms): 561 to 1,179 s each on 16 vCPUs (AMD EPYC)."]}